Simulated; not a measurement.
{"formula": "ZnGa2Se4", "space_group": "I-4", "property": "Seebeck coefficient against doping and temperature", "of": {"carriers": "electrons"}, "method": {"name": "Boltzmann equation at a constant relaxation time, on r²SCAN's bands with spin–orbit coupling", "program": "The DFT code and BoltzTraP2 26.3.1"}, "notes": ["BoltzTraP2 interpolated the bands from 261 k-points that symmetry leaves distinct, and misses further points near the edges by about 1 meV.", "Each mass is that of one parabolic band with as many electrons and the same conductivity or Seebeck coefficient.", "The values without an axis are for grains of all orientations side by side.", "While one sign of carrier conducts, the coefficient depends on how the relaxation time changes with energy, and not on its length. The second set of values has scattering in proportion to the density of states, which in doped crystals missed measurements by more, nearly always falling short, and sometimes had the wrong sign.", "Doping only moves the Fermi level in the static crystal's bands, which is crude at 10²¹ per cm³. Phonon drag and polarons are left out, and whether the crystal can be so doped or so heated isn't calculated.", "The remaining notes are on the crystal's structure and ground state.", "The gap in r²SCAN is typically 20 to 30% too narrow, by our tests."], "caution": "Some of these results are doubtful; see the notes after them.", "values": {"net_doping_per_cm3": [1e+18, 1e+19, 1e+20, 1e+21], "seebeck_coefficient_microvolt_per_K": {"300 K": [-269, -104, -32, null], "600 K": [-361, -177, -72, null], "900 K": [-426, -238, -116, null]}, "seebeck_coefficient_with_scattering_by_density_of_states_microvolt_per_K": {"300 K": [-217, -66, 4, null], "600 K": [-303, -123, 0, null], "900 K": [-355, -166, -17, null]}, "seebeck_coefficient_by_axis_microvolt_per_K": {"a": {"300 K": [-269, -104, -32, null], "600 K": [-362, -178, -73, null], "900 K": [-427, -239, -118, null]}, "c": {"300 K": [-268, -103, -31, null], "600 K": [-360, -176, -71, null], "900 K": [-424, -235, -112, null]}}, "conductivity_over_relaxation_time_1e18_per_ohm_m_s": {"300 K": [0.16, 1.5, 10, null], "600 K": [0.14, 1.4, 10, null], "900 K": [0.13, 1.2, 9.6, null]}, "conductivity_over_relaxation_time_by_axis_1e18_per_ohm_m_s": {"a": {"300 K": [0.17, 1.6, 11, null], "600 K": [0.15, 1.5, 11, null], "900 K": [0.14, 1.3, 10, null]}, "c": {"300 K": [0.13, 1.2, 8.7, null], "600 K": [0.12, 1.2, 8.5, null], "900 K": [0.11, 1.0, 7.9, null]}}, "fermi_level_above_the_conduction_band_bottom_eV": {"300 K": [-0.01, 0.09, 0.36, null], "600 K": [-0.08, 0.06, 0.34, null], "900 K": [-0.18, 0.01, 0.31, null]}, "conductivity_mass_in_electron_masses": {"300 K": [0.18, 0.19, 0.27, null], "600 K": [0.2, 0.21, 0.28, null], "900 K": [0.22, 0.23, 0.29, null]}, "seebeck_mass_in_electron_masses": {"300 K": [0.17, 0.18, 0.23, null], "600 K": [0.18, 0.18, 0.27, null], "900 K": [0.2, 0.2, 0.31, null]}, "highest_power_factor_over_relaxation_time_1e10_W_per_m_K2_s": {"300 K": 2.8, "600 K": 10, "900 K": 23}, "doping_at_that_power_factor_per_cm3": {"300 K": 2e+20, "600 K": 3e+20, "900 K": 3e+20}, "seebeck_coefficient_at_that_power_factor_microvolt_per_K": {"300 K": -38, "600 K": -71, "900 K": -100}, "with_a_coefficient_of_at_least_100_microvolt_per_K": {"highest_power_factor_over_relaxation_time_1e10_W_per_m_K2_s": {"300 K": 1.6, "600 K": 4.5}, "doping_at_that_power_factor_per_cm3": {"300 K": 6e+18, "600 K": 2e+19}, "seebeck_coefficient_at_that_power_factor_microvolt_per_K": {"300 K": -134, "600 K": -127}}, "gap_of_these_bands_eV": 1.91}, "structure": {"cell": {"a": 5.569, "c": 10.929}, "sites": [["Zn", "2a", 0, 0, 0], ["Ga", "2b", 0, 0, 0.5], ["Ga", "2c", 0, 0.5, 0.25], ["Se", "8g", 0.2362, 0.257, 0.6322]], "relaxed_in": "r²SCAN", "starting_structure": "a calculated one from the Materials Project"}, "ground_state": {"method": "r²SCAN", "program": "dft", "energy_above_hull_meV_per_atom": 0, "magnetic_order": "none"}, "notes_on_the_results": {"notes": ["The bands have a gap of 1.91 eV, against a gap of 2.04 eV without spin–orbit coupling.", "Within 0.3 eV of their bottom, the conduction bands have minima at Γ (one valley).", "A null Seebeck coefficient at one doping is where the Fermi level would lie over 0.5 eV beyond the gap, which wasn't calculated.", "The highest power factor is sought among the dopings of 10¹⁷ to 10²¹ per cm³ that give the coefficient the carriers' own sign, and leave the Fermi level within 0.5 eV of the gap. At 300, 600 and 900 K it is still rising at one of those limits. At 300 and 600 K its coefficient is under 100 μV/K in size, so the carriers' own conduction of heat would leave a poor thermoelectric."], "on_the_method": {"known_error": "In our only tests with gaps over 1 eV in r²SCAN, on three oxides and TiCoSb, whose gaps reach 2.2 eV, it fell short of all 14 measured coefficients, typically by a third."}}, "run_times": {"this_property": ["r²SCAN+SOC single point with band energies, 3 runs (7 atoms, 4×4×4 k-mesh): from 17 s (bands at 39 k-points) to 33 s (bands at 131 k-points) on 16 vCPUs (AMD EPYC), summing to 81 s.", "r²SCAN+SOC single point with band energies (7 atoms, 4×4×4 k-mesh, bands at 3 k-points): 21 s on 4 vCPUs (AMD EPYC).", "BoltzTraP2, band interpolation and Boltzmann transport (7 atoms, 10 bands, 261 irreducible k-points): 23 s on 4 vCPUs (AMD EPYC).", "BoltzTraP2, band interpolation and search for valleys (7 atoms, 10 bands, 261 irreducible k-points): 18 s on 4 vCPUs (AMD EPYC).", "Together these used 26 vCPU-minutes."]}}